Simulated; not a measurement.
{"material": "amorphous SiO₂/largely crystalline HfO₂ with an oxide layer of 75% B and 25% P", "family": "dipole layers between amorphous silica and largely crystalline hafnia", "design": {"dopant": "P", "codopant": "B", "share": 75}, "added_cations_1e14_per_cm2": {"B": 5.44, "P": 1.81}, "method": "Learned potentials made this structure. NEP89 quenched the two films, and PET-MAD relaxed them, and then, with every mass set to 25 u, melted the middle of the stack at 5000 K, held it at 3200 K for 4.5 ps, cooled it to 1400 K in 9 ps and then to 100 K, and relaxed it. r²SCAN at 500 eV (PAW, Γ point, dipole correction) then relaxed it for up to 12 steps, towards 0.12 eV/Å. Atoms tagged 0 stayed where the potentials put them, and those tagged 2 moved as one body. The undoped stacks' and crystalline oxides' values were calculated beforehand in the DFT code, with the same PAW files. A threshold shift is the vacuum step of a blank, which is the same stack with a layer of HfO₂, less this stack's. In trials with P alone, no chain of bonds joined the silica to the hafnia in 3 of 16 cells. The shift of such a cell is that of two separate faces with the oxide between them, and not of a bonded gate stack.", "check_against_measurements": "This method missed its check: for six elements, differences between mean shifts were 0.32 V off, where 0.25 was allowed and predicting no change gives 0.44. That supports a large change's direction, and not its size. The other quantities are unchecked. No measured shift was compared for B. No measured shift was compared for P.", "limits": "There is no silicon channel, gate metal or fixed charge, and the layer was put at the interface by hand. The potentials have no explicit long-range electrostatics. PET-MAD's energies favour large dipoles more than r²SCAN's do, so it probably exaggerates differences between layers. The slab's free faces can set its gap. The melt's height is fixed by an assumed volume for each oxide, which the added thickness mostly repeats.", "note": "This is one small glass. Its step scatters from glass to glass by 0.6 to 1.2 V, depending on the layer, so only the mean of many is a prediction. A state's shares are as the DFT code divides it among the atoms, and another division would give other shares.", "zero_of_the_shifts": "The blank only adds HfO₂ to HfO₂, which should shift nothing, yet its vacuum step lies 0.26 ± 0.05 V from that of the stack with no layer, for an unknown cause. So the zero of these shifts is unsure by about that much, and those from the blank were mostly more negative than the measured ones.", "threshold_shift_of_all_cells_V": {"mean": -0.31, "standard_error": 0.099, "cells": 124, "mean_from_the_stack_with_no_layer": -0.061}, "r2SCAN": {"vacuum_step_hafnia_less_silica_eV": -1.863, "slab_gap_eV": 4.276, "highest_filled_state_shares": {"O": 0.95, "Si": 0.0, "Hf": 0.04, "B": 0.01, "P": 0.0}, "lowest_empty_state_shares": {"O": 0.38, "Si": 0.0, "Hf": 0.61, "B": 0.0, "P": 0.0}, "threshold_shift_V": 0.246, "largest_force_left_eV_per_angstrom": 0.11, "dopants": {"B": {"effective_coordination_number": 2.94, "oxygen_bond_angstrom": 1.372, "share_of_its_oxygens_on_Si": 0.13, "share_of_its_oxygens_on_Hf": 0.67}, "P": {"effective_coordination_number": 3.98, "oxygen_bond_angstrom": 1.538, "share_of_its_oxygens_on_Si": 0.0, "share_of_its_oxygens_on_Hf": 0.88}}, "Si_O_Si_bridges": 47, "oxygens_on_one_Si": 2, "O_O_bonds": 0}, "structure_from_the_learned_potentials": {"cell_angstrom": [10.5, 10.5, 29.0], "elements": "O O O O Si O Si O O O O O Si O O Si Si Si O Si Si O O O Si O Si O O Si O O O Si O O O O O Si Si O O Si O O O O O Si Si O O O O O O Si Si O Si O O O Si Si O O Si O O Si O O Hf Hf O O O O O O O O O Hf Hf O Hf O Hf Hf Hf Hf O O Hf O Hf O O O O O O O O Hf Hf O Hf Hf Hf O O O Hf O O O O O O Hf O Hf O O O O O O Hf Hf O O O Hf O O O O Hf Hf O O B O P B B O B B O O O O P B O O O O O O", "tags": "1011000011011110101110010000111011011111000100010111010000001110010100101121121211222112121112222122121112122222112222212112111112122121111222121111111111111111111111", "positions_angstrom": [[3.636, 8.148, 10.116], [8.443, 6.073, 7.747], [6.288, 5.325, 12.414], [4.941, 10.051, 11.546], [9.724, 2.888, 8.229], [2.887, 0.908, 7.933], [4.263, 3.494, 6.901], [10.034, 6.24, 5.738], [0.965, 9.237, 9.92], [0.898, 0.647, 11.668], [4.219, 4.968, 6.234], [9.982, 6.656, 10.114], [3.668, 1.729, 9.086], [4.895, 5.911, 10.345], [0.912, 5.969, 12.29], [7.697, 0.242, 5.758], [1.907, 1.938, 11.734], [8.454, 5.959, 6.114], [6.708, 1.632, 10.933], [2.042, 5.026, 11.605], [4.854, 5.935, 11.971], [3.634, 6.554, 8.096], [2.22, 6.694, 5.932], [8.824, 1.073, 12.16], [1.938, 1.7, 6.847], [7.77, 4.581, 5.524], [6.352, 8.117, 6.018], [4.83, 7.526, 5.874], [7.761, 5.358, 10.102], [5.871, 0.333, 10.456], [8.258, 3.569, 11.827], [3.028, 2.708, 6.145], [8.924, 8.811, 8.889], [9.072, 5.65, 9.18], [8.655, 2.882, 7.041], [9.067, 2.113, 9.602], [4.647, 7.505, 12.439], [3.493, 5.101, 12.396], [2.983, 1.751, 10.542], [8.264, 2.121, 11.056], [7.491, 9.409, 8.402], [9.236, 10.458, 5.315], [0.541, 7.594, 7.832], [1.051, 9.517, 11.514], [6.641, 9.567, 5.286], [3.904, 3.24, 8.493], [10.012, 4.357, 8.863], [6.833, 9.722, 9.823], [6.643, 8.289, 7.601], [3.595, 6.588, 9.655], [7.752, 5.115, 11.715], [2.505, 9.172, 12.164], [7.672, 0.173, 7.393], [0.857, 8.345, 15.986], [0.144, 10.117, 7.6], [0.609, 8.67, 5.431], [5.844, 3.1, 6.73], [0.024, 8.908, 8.68], [0.727, 7.261, 6.232], [7.322, 1.73, 5.206], [10.153, 6.849, 11.745], [1.418, 3.504, 11.545], [2.316, 5.71, 10.153], [1.306, 0.767, 5.675], [0.179, 10.134, 5.969], [3.968, 8.741, 11.596], [0.671, 2.4, 7.648], [8.791, 6.199, 12.369], [3.73, 6.478, 6.498], [7.495, 7.1, 5.472], [5.016, 0.892, 9.22], [7.357, 3.101, 6.113], [10.166, 5.355, 20.172], [3.659, 9.105, 16.559], [7.488, 7.102, 23.366], [6.504, 3.829, 19.8], [0.778, 10.251, 17.526], [8.635, 1.852, 23.793], [8.002, 3.754, 17.674], [8.962, 3.604, 21.98], [5.155, 1.855, 20.137], [2.082, 5.276, 19.728], [3.385, 5.348, 23.791], [0.988, 3.599, 21.788], [0.948, 8.852, 23.746], [0.994, 0.244, 19.546], [2.03, 4.433, 16.299], [8.637, 8.85, 23.794], [9.275, 5.199, 16.707], [6.236, 3.604, 21.781], [0.8, 7.001, 19.656], [6.532, 10.31, 15.631], [6.849, 7.22, 19.562], [7.488, 3.602, 23.367], [3.391, 8.856, 23.79], [6.195, 8.854, 23.735], [4.827, 8.854, 22.26], [5.244, 8.948, 20.186], [10.079, 8.853, 22.271], [3.39, 1.853, 23.79], [0.926, 3.041, 14.807], [3.707, 3.602, 21.973], [4.626, 0.001, 14.833], [0.174, 8.912, 20.098], [7.797, 8.975, 19.608], [3.711, 7.103, 21.98], [7.338, 1.544, 16.414], [4.827, 1.854, 22.26], [7.49, 0.101, 23.367], [0.946, 1.854, 23.748], [10.078, 1.853, 22.272], [2.24, 3.601, 23.37], [3.838, 1.866, 18.548], [7.791, 6.762, 17.745], [8.96, 7.105, 21.975], [6.19, 5.353, 23.738], [2.24, 7.102, 23.371], [6.237, 7.101, 21.779], [0.989, 7.105, 21.787], [3.234, 3.742, 17.855], [3.71, 0.105, 21.974], [5.753, 2.964, 17.866], [2.638, 7.591, 18.996], [2.245, 0.102, 23.372], [0.405, 4.03, 17.631], [3.638, 5.72, 18.565], [7.543, 5.405, 19.987], [10.251, 1.826, 20.091], [2.136, 2.138, 19.544], [0.943, 5.357, 23.739], [5.606, 10.424, 17.968], [8.633, 5.355, 23.79], [4.824, 5.352, 22.262], [0.779, 3.661, 19.597], [6.194, 1.855, 23.734], [3.031, 6.029, 16.716], [3.137, 3.512, 14.905], [4.099, 8.882, 18.498], [5.202, 7.104, 18.391], [8.963, 0.102, 21.981], [0.989, 0.101, 21.791], [6.238, 0.102, 21.781], [6.615, 0.004, 19.718], [10.074, 5.356, 22.266], [9.581, 1.626, 14.311], [2.494, 1.923, 13.241], [1.125, 9.627, 16.388], [3.496, 1.193, 16.664], [7.203, 2.446, 17.609], [0.561, 7.114, 16.48], [10.025, 2.822, 14.768], [9.262, 3.798, 15.281], [8.662, 0.979, 13.522], [7.732, 7.344, 16.483], [7.674, 0.217, 14.1], [0.025, 6.894, 17.742], [8.381, 6.6, 15.556], [4.932, 4.978, 20.023], [3.431, 10.428, 15.813], [2.226, 2.776, 14.268], [7.586, 1.75, 18.961], [1.943, 10.31, 15.356], [0.564, 5.946, 15.73], [2.994, 10.432, 19.139], [10.443, 8.436, 12.102], [7.13, 8.566, 16.213]]}, "structure_after_r2SCAN": {"cell_angstrom": [10.5, 10.5, 29.0], "elements": "O O O O Si O Si O O O O O Si O O Si Si Si O Si Si O O O Si O Si O O Si O O O Si O O O O O Si Si O O Si O O O O O Si Si O O O O O O Si Si O Si O O O Si Si O O Si O O Si O O Hf Hf O O O O O O O O O Hf Hf O Hf O Hf Hf Hf Hf O O Hf O Hf O O O O O O O O Hf Hf O Hf Hf Hf O O O Hf O O O O O O Hf O Hf O O O O O O Hf Hf O O O Hf O O O O Hf Hf O O B O P B B O B B O O O O P B O O O O O O", "tags": "1011000011011110101110010000111011011111000100010111010000001110010100101121121211222112121112222122121112122222112222212112111112122121111222121111111111111111111111", "positions_angstrom": [[3.692, 8.101, 10.105], [8.443, 6.073, 7.747], [6.315, 5.283, 12.424], [4.938, 10.041, 11.534], [9.724, 2.888, 8.229], [2.887, 0.908, 7.933], [4.263, 3.494, 6.901], [10.034, 6.24, 5.738], [0.956, 9.258, 9.932], [1.09, 0.574, 11.815], [4.219, 4.968, 6.234], [9.999, 6.644, 10.123], [3.697, 1.725, 9.065], [4.901, 5.842, 10.356], [0.912, 5.917, 12.3], [7.697, 0.242, 5.758], [2.069, 1.888, 11.791], [8.454, 5.959, 6.114], [6.842, 1.516, 11.048], [2.076, 4.992, 11.66], [4.891, 5.905, 11.982], [3.634, 6.554, 8.096], [2.22, 6.694, 5.932], [9.136, 1.206, 12.128], [1.938, 1.7, 6.847], [7.77, 4.581, 5.524], [6.352, 8.117, 6.018], [4.83, 7.526, 5.874], [7.761, 5.382, 10.098], [5.908, 0.327, 10.483], [8.283, 3.584, 11.8], [3.028, 2.708, 6.145], [8.925, 8.812, 8.894], [9.078, 5.655, 9.179], [8.655, 2.882, 7.041], [9.078, 2.109, 9.578], [4.743, 7.482, 12.422], [3.524, 5.103, 12.46], [2.962, 1.725, 10.474], [8.356, 2.13, 11.065], [7.491, 9.409, 8.402], [9.236, 10.458, 5.315], [0.541, 7.594, 7.832], [1.119, 9.455, 11.536], [6.641, 9.567, 5.286], [3.904, 3.24, 8.493], [10.012, 4.357, 8.863], [6.812, 9.69, 9.815], [6.643, 8.289, 7.601], [3.613, 6.538, 9.659], [7.77, 5.118, 11.705], [2.551, 9.019, 12.167], [7.672, 0.173, 7.393], [2.282, 8.246, 16.01], [0.144, 10.117, 7.6], [0.609, 8.67, 5.431], [5.844, 3.1, 6.73], [0.024, 8.908, 8.68], [0.727, 7.261, 6.232], [7.322, 1.73, 5.206], [10.174, 6.823, 11.756], [1.524, 3.444, 11.688], [2.345, 5.659, 10.194], [1.306, 0.767, 5.675], [0.179, 10.134, 5.969], [4.025, 8.691, 11.584], [0.671, 2.4, 7.648], [8.799, 6.198, 12.379], [3.73, 6.478, 6.498], [7.495, 7.1, 5.472], [5.09, 0.976, 9.26], [7.357, 3.101, 6.113], [11.62, 5.269, 20.203], [5.063, 9.049, 16.568], [8.948, 7.023, 23.399], [7.976, 3.797, 19.845], [2.178, 10.144, 17.565], [10.096, 1.774, 23.827], [9.398, 3.712, 17.88], [10.422, 3.525, 22.014], [6.58, 1.748, 20.184], [3.527, 5.184, 19.728], [4.846, 5.27, 23.825], [2.448, 3.521, 21.821], [2.409, 8.773, 23.78], [2.421, 0.157, 19.579], [3.33, 4.273, 16.299], [10.097, 8.772, 23.827], [10.606, 5.221, 16.834], [7.697, 3.526, 21.814], [2.25, 6.916, 19.686], [7.823, 10.293, 15.815], [8.213, 7.159, 19.597], [8.948, 3.524, 23.401], [4.852, 8.777, 23.824], [7.656, 8.775, 23.768], [6.288, 8.776, 22.294], [6.66, 8.856, 20.196], [11.54, 8.774, 22.305], [4.851, 1.774, 23.823], [1.843, 3.097, 14.845], [5.168, 3.524, 22.006], [5.964, 0.009, 14.865], [1.622, 8.822, 20.15], [9.19, 8.898, 19.616], [5.172, 7.024, 22.014], [8.822, 1.494, 16.526], [6.287, 1.776, 22.294], [8.951, 0.022, 23.4], [2.407, 1.775, 23.782], [11.539, 1.775, 22.306], [3.701, 3.522, 23.404], [5.262, 1.778, 18.596], [9.161, 6.687, 17.772], [10.42, 7.027, 22.009], [7.651, 5.274, 23.771], [3.701, 7.024, 23.405], [7.698, 7.022, 21.812], [2.45, 7.026, 21.82], [4.602, 3.608, 17.854], [5.171, 0.026, 22.007], [7.171, 2.882, 17.92], [4.06, 7.48, 18.964], [3.706, 0.023, 23.406], [1.751, 3.95, 17.669], [5.056, 5.597, 18.514], [8.981, 5.385, 20.063], [11.684, 1.748, 20.126], [3.567, 2.037, 19.603], [2.404, 5.278, 23.772], [6.992, 10.404, 17.992], [10.094, 5.276, 23.824], [6.285, 5.273, 22.296], [2.219, 3.571, 19.618], [7.655, 1.776, 23.768], [4.419, 5.84, 16.674], [4.111, 3.14, 14.826], [5.493, 8.786, 18.505], [6.595, 7.022, 18.374], [10.424, 0.024, 22.014], [2.45, 0.023, 21.825], [7.699, 0.023, 21.814], [8.018, -0.066, 19.762], [11.535, 5.277, 22.3], [10.434, 2.011, 13.935], [3.009, 1.859, 13.11], [2.516, 9.528, 16.419], [4.832, 1.106, 16.745], [8.635, 2.387, 17.714], [1.956, 7.026, 16.506], [10.94, 3.005, 14.708], [10.235, 3.919, 15.383], [9.455, 1.176, 13.45], [9.172, 7.379, 16.545], [8.852, 0.243, 14.247], [1.451, 6.834, 17.794], [9.939, 6.747, 15.64], [6.382, 4.918, 20.028], [4.787, 10.38, 15.843], [3.026, 2.651, 14.205], [9.001, 1.667, 19.056], [3.309, 10.245, 15.388], [1.932, 5.84, 15.788], [4.411, 10.321, 19.197], [10.487, 8.401, 12.113], [8.498, 8.565, 16.336]]}, "run_times": ["melt and quench of 2 cells with the learned potential PET-MAD, 64 runs (166 atoms): 1,981 to 5,864 s each on 4 vCPUs (AMD EPYC, Intel Xeon).", "r²SCAN relaxation, 127 runs (166 atoms): 99 to 917 s each on 16 vCPUs (AMD EPYC, Intel Xeon).", "HSE06 single point, 4 runs (166 atoms): 399 to 1,049 s each on 16 vCPUs (AMD EPYC, Intel Xeon)."]}